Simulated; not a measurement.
{"formula": "MnAuTe4", "space_group": "C2/m", "property": "electric field gradients and quadrupole couplings", "method": {"name": "r²SCAN+rVV10", "program": "dft", "known_error": "These runs use the DFT code's usual PAW data, as the ground state did."}, "notes": ["The gradients are for atoms at rest. Vzz is the tensor's principal value of largest size. A coupling is the size of eQVzz/h, for the isotope's tabulated quadrupole moment Q (Stone, IAEA, INDC(NDS)-0833, 2021). A site's number counts its element's sites in the structure's order.", "Spin–orbit coupling is left out, which can move the gradients at and beside Au and Te. In our tests it moved some heavy elements' by next to nothing, and Bi's in Bi₂Se₃ by over half.", "The gradients are those of the magnetic state, whose order, uneven filling of the orbitals or slight distortion can give a site a gradient or an asymmetry that the structure's symmetry forbids. Where it makes a site's atoms differ, the largest is given. An NQR line leaves out the hyperfine field of that order, which would split it.", "The remaining notes are on the crystal's structure and ground state.", "r²SCAN+rVV10 can give a metal moments that are too large, or that the real one lacks, and can choose the wrong order."], "caution": "Some of these results are doubtful; see the notes after them.", "values": {"sites": {"Mn": {"Vzz_1e21_V_per_m2": 1.54, "asymmetry": 0.04, "isotope": "55Mn", "quadrupole_coupling_size_MHz": 12.3, "highest_NQR_line_MHz": 3.68}, "Au": {"Vzz_1e21_V_per_m2": -22.4, "asymmetry": 0.15, "Vzz_axis": "towards a neighbouring Te", "isotope": "197Au", "quadrupole_coupling_size_MHz": 297, "highest_NQR_line_MHz": 149}, "Te1": {"Vzz_1e21_V_per_m2": -44.6, "asymmetry": 0.27}, "Te2": {"Vzz_1e21_V_per_m2": 14.9, "asymmetry": 0.54}}}, "structure": {"cell": {"a": 13.257, "b": 4.032, "c": 7.208, "beta": 123.71}, "sites": [["Mn", "2a", 0, 0, 0], ["Au", "2d", 0, 0.5, 0.5], ["Te", "4i", 0.1537, 0, 0.8475], ["Te", "4i", 0.3775, 0, 0.6944]], "relaxed_in": "r²SCAN+rVV10", "starting_structure": "a calculated one from the Alexandria database"}, "ground_state": {"method": "r²SCAN+rVV10", "program": "dft", "energy_above_hull_meV_per_atom": 31, "magnetic_order": "ferromagnetic", "kind_of_order_is_decided_in_this_method": false}, "notes_on_the_results": {"notes": ["By Löwdin's projections in the DFT code, Au's d orbitals hold 9.61 electrons, and dxy + dx²−y² − (dxz + dyz)/2 − dz² is +0.11, with z along the axis of Vzz. These counts move charge from anions to cations, so they compare only between sites with like neighbours, and to about 0.03 electron. A positive imbalance makes Vzz more positive, but uneven p orbitals, which aren't counted, often outweigh it.", "The gradient at Au is less sure than the known error says. Those of linear gold(I) were 11 to 38% too small, and those of square-planar gold(III) up to 1.9 mm/s off, most of all where the measured one is near zero.", "At Mn, Te1 and Te2, a coarser mesh of k-points may change the gradient by up to a quarter, or by 0.04 × 10²¹ V/m² where it is small.", "The remaining notes are on the crystal's structure and ground state.", "Another structure of this formula, one built by analogy with a form of AuCrTe₄, in space group P2/m, lies 18 meV per atom below the crystal.", "The magnetic order is undecided, since the lowest states are too close to rank with confidence."]}, "run_times": {"this_property": ["r²SCAN+rVV10 single point with electric field gradients (6 atoms, 2,400 k-points, spin-polarised): 3.5 min on 16 vCPUs (Intel Xeon).", "r²SCAN+rVV10 single point with electric field gradients on a coarser k-mesh as a check (6 atoms, 1,280 k-points, spin-polarised): 97 s on 16 vCPUs (Intel Xeon).", "r²SCAN+rVV10 single point (6 atoms, 576 k-points, spin-polarised): 34 s on 16 vCPUs (AMD EPYC).", "Together these used 90 vCPU-minutes."]}}